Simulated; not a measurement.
{"formula": "TbMoB4", "space_group": "Pbam", "property": "band gap under pressure", "method": {"name": "r²SCAN, from cells of slightly less and more volume with the shape and atoms relaxed, at 0 K", "program": "our DFT code", "known_error": "In our tests of r²SCAN on nine mostly stiff crystals without moments, the gap's dE/d ln V was on average 1.0 eV from the measured one and its dE/dP 7 meV per GPa, though a soft crystal's error per GPa can be many times that; none of those tests used our PAW files with 4f in the core."}, "notes": ["With 4f held in the core, the band edges are those of the other electrons, and the real crystal may have a 4f level between them.", "The remaining notes are on the crystal's structure and ground state.", "Tb is calculated as trivalent, with its 4f electrons held in the core, so their moment and levels are left out. Its PAW file is pslibrary's, regenerated with an added f projector that was set by agreement with VASP.", "In an intermetallic compound, boride, carbide or silicide of a transition metal, the gap in r²SCAN can be too wide as well as too narrow."], "caution": "Some of these results are doubtful; see the notes after them.", "structure": {"cell": {"a": 6.028, "b": 11.65, "c": 3.631}, "sites": [["Tb", "4g", 0.1269, 0.1496, 0], ["Mo", "4g", 0.1283, 0.4171, 0], ["B", "4h", 0.0243, 0.693, 0.5], ["B", "4h", 0.1137, 0.5472, 0.5], ["B", "4h", 0.1342, 0.9681, 0.5], ["B", "4h", 0.2146, 0.8142, 0.5]], "relaxed_in": "r²SCAN", "starting_structure": "a calculated one from the Materials Project"}, "values": {"gap_slope_with_pressure_meV_per_GPa": -4.9, "gap_slope_with_log_volume_eV": 1.08, "least_direct_gap_slope_with_log_volume_eV": 0.62, "hydrostatic_bulk_modulus_GPa": 222}, "ground_state": {"method": "r²SCAN", "program": "our DFT code", "energy_above_hull_meV_per_atom": 0, "band_gap_eV": 0.27, "magnetic_order_without_4f_moments": "none"}, "notes_on_the_results": {"notes": ["With 1% less and more volume (steps of 0.01 in ln V), and the shape and atoms relaxed, the pressure changes by +2.27 and −2.18 GPa, which is a bulk modulus of 222 GPa. Each 1% of volume changes a by 0.32%, b by 0.32% and c by 0.36%.", "The r²SCAN gap changes by −11 meV when squeezed and by +11 meV when stretched, so dE/d ln V is 1.08 eV and dE/dP is −4.9 meV per GPa.", "The least direct gap changes by −6 meV when squeezed and by +6 meV when stretched, so its dE/d ln V is 0.62 eV and its dE/dP is −2.8 meV per GPa.", "A slope of under 1 eV in the volume is within the method's error, so even its sign is unsure."]}, "run_times": {"this_property": ["Our DFT code, r²SCAN relaxation in a fixed cell, 6 runs (24 atoms, 162 k-points): from 12 s (1 step) to 23 s (4 steps) on 16 vCPUs (AMD EPYC), summing to 1.8 min.", "Our DFT code, r²SCAN single point with band energies, 3 runs (24 atoms, 135 k-points, bands at 131 k-points): 15 to 20 s each on 16 vCPUs (AMD EPYC), summing to 52 s.", "Together these used 42 vCPU-minutes."]}}